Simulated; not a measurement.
{"series": "Responses to fields and strains: Fluorite oxides with 2 Si on cation sites, in a cell of 32 formula units, as a (001) film at -2% strain", "what_changes": "the host", "about": "These values are gathered from the members' own records, and the series may have further members that aren't given here. A pair of members is compared in the methods that have both. The methods disagree on it if two put it in opposite orders, each by more than any stated margin, and it's otherwise too close to tell if one is within that margin. Signs are counted likewise. A percentage is null where the mean size is within the margin. Agreement between methods doesn't show that they're right.", "quantities": [{"quantity": "the polar phase's static permittivity normal to the film", "methods_and_checks": ["DFT, for one domain at 0 K, from structures that the learned potential PET-MAD proposed. Each functional has its own relaxations. Against measurements, the static permittivity of stress-free cells in r²SCAN+rVV10 had errors of −31 to +145% (8 values) in HfO2 and its alloys and −11 to +27% (6 values) in ZrO2 and its alloys."], "members": [{"member": "Hf0.5Zr0.5O2", "r²SCAN+rVV10": 28.7, "r²SCAN": 29.0, "PBEsol": 31.3, "LDA": 28.8}, {"member": "HfO2", "r²SCAN+rVV10": 26.9, "r²SCAN": 26.6, "PBEsol": 28.8, "LDA": 23.9}, {"member": "ZrO2", "r²SCAN+rVV10": 32.5, "r²SCAN": 32.6, "PBEsol": 39.5, "LDA": 42.2}], "agreement": {"margin": 0.3, "all methods": {"on_each_member's_sign": {"agree": 3, "disagree": 0}, "on_each_pair's_order": {"agree": 3, "disagree": 0}}, "r²SCAN against r²SCAN+rVV10": {"on_each_member's_sign": {"agree": 3, "disagree": 0}, "on_each_pair's_order": {"agree": 3, "disagree": 0}, "mean_difference": 0.0333, "mean_absolute_difference_as_percent_of_the_mean_size": 0.8, "mean_absolute_difference_in_changes_between_members_as_percent_of_their_mean_size": 10.7}, "PBEsol against r²SCAN+rVV10": {"on_each_member's_sign": {"agree": 3, "disagree": 0}, "on_each_pair's_order": {"agree": 3, "disagree": 0}, "mean_difference": 3.83, "mean_absolute_difference_as_percent_of_the_mean_size": 13.1, "mean_absolute_difference_in_changes_between_members_as_percent_of_their_mean_size": 91.1}, "LDA against r²SCAN+rVV10": {"on_each_member's_sign": {"agree": 3, "disagree": 0}, "on_each_pair's_order": {"agree": 3, "disagree": 0}, "mean_difference": 2.27, "mean_absolute_difference_as_percent_of_the_mean_size": 14.5, "mean_absolute_difference_in_changes_between_members_as_percent_of_their_mean_size": 226.8}}}, {"quantity": "the polar phase's e33, in C/m²", "methods_and_checks": ["DFT, for one domain at 0 K, from structures that the learned potential PET-MAD proposed. Each functional has its own relaxations. Signs are for an axis along the polarisation, as counted from the fluorite structure. This quantity wasn't checked against measurements in HfO2 or ZrO2."], "members": [{"member": "Hf0.5Zr0.5O2", "r²SCAN+rVV10": -1.21, "r²SCAN": -1.14, "PBEsol": -1.41, "LDA": -1.49}, {"member": "HfO2", "r²SCAN+rVV10": -0.97, "r²SCAN": -0.93, "PBEsol": -0.9, "LDA": -0.94}, {"member": "ZrO2", "r²SCAN+rVV10": -1.16, "r²SCAN": -1.01, "PBEsol": -1.54, "LDA": -1.96}], "agreement": {"margin": 0.015, "all methods": {"on_each_member's_sign": {"agree": 3, "disagree": 0}, "on_each_pair's_order": {"agree": 2, "disagree": 1}}, "r²SCAN against r²SCAN+rVV10": {"on_each_member's_sign": {"agree": 3, "disagree": 0}, "on_each_pair's_order": {"agree": 3, "disagree": 0}, "mean_difference": 0.0867, "mean_absolute_difference_as_percent_of_the_mean_size": 7.8, "mean_absolute_difference_in_changes_between_members_as_percent_of_their_mean_size": 45.8}, "PBEsol against r²SCAN+rVV10": {"on_each_member's_sign": {"agree": 3, "disagree": 0}, "on_each_pair's_order": {"agree": 2, "disagree": 1}, "mean_difference": -0.17, "mean_absolute_difference_as_percent_of_the_mean_size": 19.5, "mean_absolute_difference_in_changes_between_members_as_percent_of_their_mean_size": 187.5}, "LDA against r²SCAN+rVV10": {"on_each_member's_sign": {"agree": 3, "disagree": 0}, "on_each_pair's_order": {"agree": 2, "disagree": 1}, "mean_difference": -0.35, "mean_absolute_difference_as_percent_of_the_mean_size": 33.2, "mean_absolute_difference_in_changes_between_members_as_percent_of_their_mean_size": 345.8}}}, {"quantity": "the polar phase's d33 with its plane clamped, in pm/V", "methods_and_checks": ["DFT, for one domain at 0 K, from structures that the learned potential PET-MAD proposed. Each functional has its own relaxations. Signs are for an axis along the polarisation, as counted from the fluorite structure. This quantity wasn't checked against measurements in HfO2 or ZrO2."], "members": [{"member": "Hf0.5Zr0.5O2", "note": "Its own record lists a doubt. The polar phase's softest strain has a modulus of 47 GPa in r²SCAN+rVV10, 43 GPa in r²SCAN, 70 GPa in PBEsol and 85 GPa in LDA, so the constants d that involve it are uncertain.", "r²SCAN+rVV10": -3.37, "r²SCAN": -3.07, "PBEsol": -3.55, "LDA": -3.52}, {"member": "HfO2", "r²SCAN+rVV10": -2.39, "r²SCAN": -2.31, "PBEsol": -2.36, "LDA": -2.25}, {"member": "ZrO2", "r²SCAN+rVV10": -2.94, "r²SCAN": -2.62, "PBEsol": -3.91, "LDA": -4.82}], "agreement": {"margin": 0.05, "all methods": {"on_each_member's_sign": {"agree": 3, "disagree": 0}, "on_each_pair's_order": {"agree": 2, "disagree": 1}}, "r²SCAN against r²SCAN+rVV10": {"on_each_member's_sign": {"agree": 3, "disagree": 0}, "on_each_pair's_order": {"agree": 3, "disagree": 0}, "mean_difference": 0.233, "mean_absolute_difference_as_percent_of_the_mean_size": 8.0, "mean_absolute_difference_in_changes_between_members_as_percent_of_their_mean_size": 24.5}, "PBEsol against r²SCAN+rVV10": {"on_each_member's_sign": {"agree": 3, "disagree": 0}, "on_each_pair's_order": {"agree": 2, "disagree": 1}, "mean_difference": -0.373, "mean_absolute_difference_as_percent_of_the_mean_size": 13.6, "mean_absolute_difference_in_changes_between_members_as_percent_of_their_mean_size": 102.0}, "LDA against r²SCAN+rVV10": {"on_each_member's_sign": {"agree": 3, "disagree": 0}, "on_each_pair's_order": {"agree": 2, "disagree": 1}, "mean_difference": -0.63, "mean_absolute_difference_as_percent_of_the_mean_size": 24.9, "mean_absolute_difference_in_changes_between_members_as_percent_of_their_mean_size": 206.1}}}, {"quantity": "the tetragonal phase's static permittivity normal to the film, with its fourfold axis along the film's normal", "methods_and_checks": ["DFT, for one domain at 0 K, from structures that the learned potential PET-MAD proposed. Each functional has its own relaxations. Against measurements, the static permittivity of stress-free cells in r²SCAN+rVV10 had errors of −31 to +145% (8 values) in HfO2 and its alloys and −11 to +27% (6 values) in ZrO2 and its alloys."], "members": [{"member": "Hf0.5Zr0.5O2", "note": "In every method the tetragonal cell has distorted with the cell's own period, and only 27 to 43% of the Hf and Zr that could have eight bonds keep them. That can halve its permittivity.", "r²SCAN+rVV10": 20.0, "r²SCAN": 20.6, "PBEsol": 20.9, "LDA": 20.2}, {"member": "HfO2", "note": "In every method the tetragonal cell has distorted with the cell's own period, and only 20 to 47% of the Hf and Zr that could have eight bonds keep them. That can halve its permittivity.", "r²SCAN+rVV10": 20.4, "r²SCAN": 19.2, "PBEsol": 19.7, "LDA": 30.7}], "agreement": {"margin": 0.2, "all methods": {"on_each_member's_sign": {"agree": 2, "disagree": 0}, "on_each_pair's_order": {"agree": 0, "disagree": 1}}, "r²SCAN against r²SCAN+rVV10": {"on_each_member's_sign": {"agree": 2, "disagree": 0}, "on_each_pair's_order": {"agree": 0, "disagree": 1}, "mean_difference": -0.3, "mean_absolute_difference_as_percent_of_the_mean_size": 4.5, "mean_absolute_difference_in_changes_between_members_as_percent_of_their_mean_size": 450.0}, "PBEsol against r²SCAN+rVV10": {"on_each_member's_sign": {"agree": 2, "disagree": 0}, "on_each_pair's_order": {"agree": 0, "disagree": 1}, "mean_difference": 0.1, "mean_absolute_difference_as_percent_of_the_mean_size": 4.0, "mean_absolute_difference_in_changes_between_members_as_percent_of_their_mean_size": 400.0}, "LDA against r²SCAN+rVV10": {"on_each_member's_sign": {"agree": 2, "disagree": 0}, "on_each_pair's_order": {"agree": 1, "disagree": 0}, "mean_difference": 5.25, "mean_absolute_difference_as_percent_of_the_mean_size": 26.0, "mean_absolute_difference_in_changes_between_members_as_percent_of_their_mean_size": 2525.0}}}, {"quantity": "the monoclinic phase's static permittivity normal to the film, with its long axis (when stress-free) along the film's normal and its twofold axis in the film's plane", "methods_and_checks": ["DFT, for one domain at 0 K, from structures that the learned potential PET-MAD proposed. Each functional has its own relaxations. Against measurements, the static permittivity of stress-free cells in r²SCAN+rVV10 had errors of −31 to +145% (8 values) in HfO2 and its alloys and −11 to +27% (6 values) in ZrO2 and its alloys."], "members": [{"member": "Hf0.5Zr0.5O2", "note": "In every method the monoclinic cell lies 30 to 33% of the way from the pure phase to the tetragonal phase, so its permittivity can be far from an undistorted one's.", "r²SCAN+rVV10": 17.3, "r²SCAN": 17.4, "PBEsol": 17.8, "LDA": 16.8}, {"member": "HfO2", "r²SCAN+rVV10": 15.2, "r²SCAN": 14.9, "PBEsol": 15.6, "LDA": 14.7}, {"member": "ZrO2", "note": "In every method the monoclinic cell lies 31 to 33% of the way from the pure phase to the tetragonal phase, so its permittivity can be far from an undistorted one's.", "r²SCAN+rVV10": 17.2, "r²SCAN": 17.6, "PBEsol": 18.2, "LDA": 17.4}], "agreement": {"margin": 0.2, "all methods": {"on_each_member's_sign": {"agree": 3, "disagree": 0}, "on_each_pair's_order": {"agree": 2, "disagree": 0, "too_close_to_tell": 1}}, "r²SCAN against r²SCAN+rVV10": {"on_each_member's_sign": {"agree": 3, "disagree": 0}, "on_each_pair's_order": {"agree": 2, "disagree": 0, "too_close_to_tell": 1}, "mean_difference": 0.0667, "mean_absolute_difference_as_percent_of_the_mean_size": 1.6, "mean_absolute_difference_in_changes_between_members_as_percent_of_their_mean_size": 33.3}, "PBEsol against r²SCAN+rVV10": {"on_each_member's_sign": {"agree": 3, "disagree": 0}, "on_each_pair's_order": {"agree": 2, "disagree": 0, "too_close_to_tell": 1}, "mean_difference": 0.633, "mean_absolute_difference_as_percent_of_the_mean_size": 3.8, "mean_absolute_difference_in_changes_between_members_as_percent_of_their_mean_size": 28.6}, "LDA against r²SCAN+rVV10": {"on_each_member's_sign": {"agree": 3, "disagree": 0}, "on_each_pair's_order": {"agree": 2, "disagree": 0, "too_close_to_tell": 1}, "mean_difference": -0.267, "mean_absolute_difference_as_percent_of_the_mean_size": 2.4, "mean_absolute_difference_in_changes_between_members_as_percent_of_their_mean_size": 33.3}}}]}